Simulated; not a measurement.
{"formula": "BaAgZnF7", "space_group": "P2_1/c", "property": "relaxed structure and formation energy", "method": {"name": "r²SCAN", "program": "dft", "known_error": "On oxides and halides in our tests, it missed measured formation enthalpies by 0.07 eV per atom and volumes by 1% on average. Its competing phases and elements may have used any of our builds. Put on one zero, their energies agreed within 0.13 meV per atom in nine of ten, but about one magnetic run in fifty ended in another state."}, "notes": ["DFT took every step of the relaxation. No distortion of lower symmetry was looked for, except any that an order of spins or orbitals brings, so the crystal may be unstable against one.", "The hull is built from a list of measured and predicted phases of these elements, in the same method. Most of those were relaxed by a learned potential and then loosely by DFT, which in a few left the potential's cell as it was.", "In our tests the cohesive energies of 22 transition metals missed by 0.4 eV per atom on average, and a compound carries its elements' errors in proportion.", "A label such as F1 counts that element's sites, in the structure's order.", "The formation energy is relative to fcc Ag, bcc Ba, hcp Zn and F₂ molecules.", "r²SCAN can choose the wrong magnetic order, or give one to a crystal that really has none."], "caution": "Some of these results are doubtful; see the notes after them.", "structure": {"cell": {"a": 5.654, "b": 10.05, "c": 9.727, "beta": 92.89}, "sites": [["Ag", "4e", 0.1943, 0.1103, 0.3166], ["Ba", "4e", 0.264, 0.6795, 0.4966], ["Zn", "4e", 0.3083, 0.1052, 0.6925], ["F", "4e", 0.019, 0.2145, 0.7532], ["F", "4e", 0.1007, 0.0382, 0.1251], ["F", "4e", 0.1326, 0.5516, 0.1183], ["F", "4e", 0.2568, 0.2007, 0.5101], ["F", "4e", 0.3701, 0.5622, 0.8783], ["F", "4e", 0.3992, 0.0389, 0.8718], ["F", "4e", 0.4915, 0.2148, 0.2541]], "relaxed_in": "r²SCAN", "before_relaxation": {"source": "a calculated one from the Materials Project", "space_group": "P2_1/c", "cell": {"a": 5.783, "b": 10.265, "c": 9.877, "beta": 92.95}, "sites": [["Ag", "4e", 0.1965, 0.1104, 0.3132], ["Ba", "4e", 0.2656, 0.6785, 0.4981], ["Zn", "4e", 0.3035, 0.1033, 0.6925], ["F", "4e", 0.0163, 0.2143, 0.7492], ["F", "4e", 0.102, 0.038, 0.1201], ["F", "4e", 0.1309, 0.5545, 0.1187], ["F", "4e", 0.2625, 0.1977, 0.5087], ["F", "4e", 0.3733, 0.5618, 0.8752], ["F", "4e", 0.3914, 0.0415, 0.8745], ["F", "4e", 0.493, 0.2157, 0.2497]]}}, "values": {"formation_energy_eV_per_atom": -2.529, "energy_above_hull_meV_per_atom": 22, "cohesive_energy_eV_per_atom": 3.78, "band_gap_eV": 1.14, "gap_is_direct": false, "least_direct_gap_eV": 1.16, "density_g_per_cm3": 5.34, "volume_Å3_per_atom": 13.8, "magnetic_order": "antiferromagnetic", "kind_of_order_is_decided_in_this_method": true, "net_moment_μB_per_formula_unit": 0.0, "dimensions_of_bonding": 3, "is_polar": false, "nearest_neighbours_Å": {"Zn–F": 1.91, "Ag–F": 2.04, "Ba–F": 2.64}, "neighbours": {"Ag": "6 F (1 at 2.04, 2 at 2.07 and 3 at 2.10 Å) [AgF₆ octahedron, angles 82 to 97°]", "Ba": "12 F at 2.64 to 3.18 Å [BaF₁₂ anticuboctahedron]", "Zn": "6 F at 1.91 to 2.15 Å [ZnF₆ octahedron, uneven bonds, angles 81 to 99°]", "F1, F4 and F7": "1 Zn at 2.03 to 2.15 Å, 1 Ag at 2.10 Å (Zn–F–Ag 97 to 126°) and 2 Ba at 2.89 to 3.18 Å", "F2": "1 Ag at 2.04 Å and 2 Ba at 2.71 and 2.72 Å", "F3 and F5": "1 Zn at 1.98 to 2.02 Å, 1 Ag at 2.07 Å (Zn–F–Ag 120 to 124°) and 1 Ba at 2.91 to 3.06 Å", "F6": "1 Zn at 1.91 Å and 2 Ba at 2.64 and 2.65 Å"}, "shortest_distances_of_other_pairs_Å": {"Ag–Zn": 3.18, "Ba–Zn": 3.79, "Ag–Ba": 3.87}, "lowest_mixture_of_other_formulas": [{"formula": "BaAg2F8", "space_group": "I-4", "share_of_atoms": 0.55, "formation_energy_eV_per_atom": -2.065, "structure_is_by_analogy": true}, {"formula": "Ba2Zn3F10", "space_group": "C2/m", "share_of_atoms": 0.281, "formation_energy_eV_per_atom": -3.253, "structure_is_from": "the Materials Project"}, {"formula": "Ba2Zn7F18", "space_group": "P-1", "share_of_atoms": 0.169, "formation_energy_eV_per_atom": -2.968, "structure_is_from": "the Materials Project"}], "energy_above_that_mixture_meV_per_atom": 22}, "notes_on_the_results": {"notes": ["Through its 6 F, Ag shares a face with 1 Ba, edges with 2 Ba and 1 Zn, and corners with 3 Ba and 3 Zn. Through its 12 F, Ba shares faces with 1 Ag and 1 Zn, edges with 2 Ag, 4 Ba and 2 Zn, and corners with 3 Ag, 2 Ba and 3 Zn. Through its 6 F, Zn shares a face with 1 Ba, edges with 1 Ag and 2 Ba, and corners with 3 Ag and 3 Ba.", "Started from a learned potential's guess instead, DFT ends with 28 of the 40 atoms over 0.15 Å from the places that are given, by up to 0.36 Å for F, in a cell that is strained by up to 7%, and with other spins. That is 547 meV higher for all 40 atoms together, or 14 meV per atom.", "Another structure of this formula, one from the Materials Project in space group P2_1/c too but with its atoms arranged differently, lies 14 meV per atom above the crystal.", "The band gap is indirect, from a point near k = (0.09, 0.01, 0.09) to the zone-boundary point k = (0.5, 0.5, 0). The least direct gap lies at a point near k = (0.5, 0.3, 0). Here k is in the reciprocal axes of the conventional cell.", "Without a U, the gap in r²SCAN of a compound with moments on an open d shell can be several times too narrow."]}, "run_times": {"relaxation_and_ground_state": ["The learned potential PET-MAD, first guess at the structure, which DFT may not use (40 atoms): 17 s on 4 vCPUs (AMD EPYC).", "r²SCAN single point, 20 runs: from 12 s (40 atoms, 16 k-points, spin-polarised, light settings) to 74 s (40 atoms, 72 k-points, spin-polarised) on 16 vCPUs (AMD EPYC), summing to 7.8 min.", "r²SCAN single point (40 atoms, 16 k-points, light settings): 17 s on 4 vCPUs (AMD EPYC).", "r²SCAN relaxation, 3 runs (40 atoms): from 19 s (16 k-points, spin-polarised, 3 steps) to 40 s (45 k-points, 7 steps) on 16 vCPUs (AMD EPYC), summing to 91 s.", "r²SCAN single point with band energies, 2 runs (40 atoms, 72 k-points, spin-polarised): 1.9 min (bands at 36 k-points) and 2.5 min (bands at 76 k-points) on 16 vCPUs (AMD EPYC).", "Together these used 3.7 vCPU-hours."]}}